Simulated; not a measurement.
{"material": "A free film of monoclinic (P2₁/c) Hf0.5Zr0.5O2 with (-101) faces, 8 layers of cations thick, at its crystal's own lattice, with 1 × (HF taken up) on each face of the cell", "series": ["A free film of monoclinic (P2₁/c) Hf0.5Zr0.5O2 with (-101) faces, 8 layers of cations thick, at its crystal's own lattice, with both faces ended alike. What changes is the ending.", "A free film of a compound in the phase monoclinic (P2₁/c) with (-101) faces, 8 layers of cations thick, at its crystal's own lattice, with 1 × (HF taken up) on each face of the cell. What changes is the compound.", "A free film of Hf0.5Zr0.5O2 with faces that come from the fluorite cube's {110}, 8 layers of cations thick, at its crystal's own lattice, with 1 × (HF taken up) on each face of the cell. What changes is the phase and its face.", "A free film of monoclinic (P2₁/c) Hf0.5Zr0.5O2 with (-101) faces, 8 layers of cations thick, at its crystal's own lattice, with n × (HF taken up) on each face of the cell. What changes is the number n."], "method": "Plane-wave PAW DFT in VASP 6.6.1, with static nuclei and a 600 eV cutoff, on a neutral periodic film of Zr8Hf8O32F2H2 with 14 Å of vacuum and a dipole correction. It was cut from the crystal's r²SCAN+rVV10 structure (indexed on a cell of 5.107, 5.209 and 5.268 Å at 90.0°, 99.2° and 90.0°), with a face of 5.209 × 6.726 Å at 90.0°. Hf and Zr fill alternate planes, which cross the film. Energies are on a 2×1 k-mesh that is shifted off Γ. Levels are on a 2×2 one with Γ, which can miss a band's edge, and so are HSE06's energies, as differences from r²SCAN+rVV10's. One-shot HSE06 is HSE06's energy and levels on r²SCAN+rVV10's orbitals, without self-consistency. There is no vibrational energy, substrate or electrode. The learned potential PET-MAD, with an electrostatic term of ours, relaxed 580 arrangements of a face on 2 cuts of the crystal, with the inside held, and then 48 whole films. With its steps, r²SCAN+rVV10 relaxed 2 structures, and this is the lowest that keeps the phase. The others ended +0.03 eV from it. No larger cell was searched, and no other phase unless the film fell into it. Every atom was free, with no symmetry. The other functionals' values are single points on that structure and on its crystal's. By our own marks, a film keeps its phase if at most a twentieth of its middle layers' bonds break, as few are new, and as vectors they lie within 0.42 Å of the crystal's on average. A bond that moves by over 1.2 Å counts as broken.", "known_errors": ["We have no measured energy for this sort of ending.", "The crystals' ionisation energies in HSE06, one-shot or self-consistent, against 9 from photoemission on oxides and GaN: 7% off on average (our mark is 10%), and 3 are too large in size; the changes between them are 71% off (mark 50%), and 24 of 27 go the right way. This missed our marks.", "A search with twice the effort, from another seed, found a lower form, by over 0.02 J/m², in 3 of 34 films with an ending or moved ions that keep their phase. The largest gain was 0.09 J/m², or 8% of their mean surface energy.", "The records give the forms so found, but a film with no such start may have missed as much.", "With hydrogen on the faces, the levels depend on which of several nearly tied arrangements is lowest. In 33 of our first 94 watered films with several forms, those within 0.1 eV of each other differed by over 0.5 eV in the vacuum's step, and by up to 1.9 eV, or 30% of an ionisation energy.", "In PBEsol, Quantum ESPRESSO's energies for each area differ from VASP's by 1.1% on average, in 82 of our bare films.", "On average over the 306 of our bare Hf0.5Zr0.5O2 films that had both, one-shot HSE06 differs from self-consistent HSE06 by 0.2% in the energy for each area, +0.05 eV (+0.6%) in the ionisation energy and +0.13 eV (+2.4%) in the gap."], "thickness_at_the_crystal's_density_nm": 1.58, "r²SCAN+rVV10_phase": "Of the 78 bonds that its middle has as cut, it has broken 0, and it has made 0 new. As vectors they lie 0.07 Å from the crystal's. The coordination there is 6.7. So it keeps its phase.", "energies": {"about": "The film's energy over that of its crystal and the gases, for the area of its two faces, so it's their mean. The cell takes up 2 HF, as free molecules at 0 K.", "surface_energy_J_per_m2": {"r²SCAN+rVV10": 0.596, "r²SCAN": 0.383, "PBEsol": 0.364, "LDA": 0.488, "one-shot HSE06": 0.292, "spread_as_percent_of_the_main_value": 51}, "the_compound's_usual_phase": "monoclinic (P2₁/c)", "the_film's_energy_over_that_phase's_crystal_and_the_gases_meV_per_cation": {"r²SCAN+rVV10": 162.9, "r²SCAN": 104.6, "PBEsol": 99.6, "LDA": 133.4, "one-shot HSE06": 79.8}, "coverage": "2.85 × (HF taken up) per nm²", "energy_of_the_change_from_the_bare_film_eV": {"for": "each (HF taken up)", "r²SCAN+rVV10": -2.472, "r²SCAN": -2.504, "PBEsol": -2.271, "LDA": -2.384, "one-shot HSE06": -2.454, "methods_agree_on_the_sign": "yes"}}, "r²SCAN+rVV10_stress": {"about": "The film's stress beyond its crystal's, as the mean of its two faces. It's positive where a face would shrink, and x is along the cell's first axis.", "surface_stress_N_per_m": {"xx": 0.55, "yy": 2.26, "xy": 0.01}}, "levels_eV": {"the_top's_vacuum_over_the_bottom's": {"r²SCAN+rVV10": 0.0, "r²SCAN": 0.0, "PBEsol": 0.0, "LDA": 0.0}, "about_the_edges": "Against the vacuum beside each face. The film's own edges are its last filled and first empty levels, wherever in the film they lie. The crystal's edges are those of the bulk, placed by the mean potential at the middle layers' cations, so they leave out surface states and confinement.", "the_film's_own_edges": {"r²SCAN+rVV10": {"top": {"ionisation_energy": 7.66, "electron_affinity": 3.29}, "bottom": {"ionisation_energy": 7.67, "electron_affinity": 3.29}, "gap": 4.38}, "one-shot HSE06": {"top": {"ionisation_energy": 8.4, "electron_affinity": 2.83}, "bottom": {"ionisation_energy": 8.4, "electron_affinity": 2.84}, "gap": 5.57}}, "the_crystal's_edges": {"r²SCAN+rVV10": {"top": {"ionisation_energy": 7.65, "electron_affinity": 3.39}, "bottom": {"ionisation_energy": 7.66, "electron_affinity": 3.39}, "gap": 4.27}, "one-shot HSE06": {"top": {"ionisation_energy": 8.39, "electron_affinity": 2.94}, "bottom": {"ionisation_energy": 8.39, "electron_affinity": 2.94}, "gap": 5.45}}, "change_in_the_crystal's_ionisation_energy_from_the_bare_film_as_the_faces'_mean": {"r²SCAN+rVV10": 0.95, "one-shot HSE06": 0.95, "methods_agree_on_the_sign": "yes"}}, "r²SCAN+rVV10_structure": {"about": "Coordinations are Hoppe's effective ones, with their weighted bond lengths. An anion's charge is Bader's, with its hydrogens'. A face's anions are those down to 1.2 Å under its outer layer of cations.", "space_group_within_0.05_A": "P2_1", "its_cut_leaves_two_like_faces": true, "the_crystal": {"coordination": 6.7, "bond_A": 2.134, "bader_charge_e": 2.66, "anions": ["4 O on 3 cations at 2.09 Å, -1.31 e", "4 O on 4 cations at 2.20 Å, -1.36 e"]}, "layers_of_cations_from_the_top": {"coordination": [5.6, 6.7, 6.7, 6.8, 6.8, 6.7, 6.7, 5.6], "bond_A": [2.081, 2.134, 2.135, 2.134, 2.134, 2.135, 2.134, 2.081], "bader_charge_e": [2.66, 2.67, 2.66, 2.66, 2.66, 2.66, 2.67, 2.66]}, "spacings_between_them_A": [1.863, 2.05, 1.979, 1.976, 1.979, 2.05, 1.864], "their_changes_from_the_crystal's_percent": [-5.5, 3.6, 0.4, -0.1, 0.4, 3.6, -5.4], "each_face's_anions_and_any_foreign_ones_inside": {"top": ["1 F on 1 cation at 1.92 Å, -0.71 e", "4 O on 3 cations at 2.10 Å, -1.31 e", "1 OH on 2 cations at 2.20 Å, -0.68 e"], "bottom": ["1 F on 1 cation at 1.92 Å, -0.71 e", "4 O on 3 cations at 2.10 Å, -1.31 e", "1 OH on 2 cations at 2.20 Å, -0.67 e"]}, "cell_A": [[5.209, 0.0, 0.0], [0.0, 6.726, 0.0], [0.0, 0.0, 32.2]], "fractional_positions": {"F": "0.9550 0.1477 0.7832; 0.4534 0.3712 0.2168", "H": "0.7992 0.7608 0.7728; 0.2990 0.7586 0.2272", "O": "0.8978 0.7884 0.7483; 0.7681 0.3854 0.7170; 0.2448 0.3342 0.7111; 0.1983 0.8873 0.6942; 0.6821 0.0576 0.6823; 0.7534 0.6465 0.6586; 0.2668 0.5772 0.6489; 0.3226 0.1547 0.6290; 0.8286 0.3224 0.6200; 0.7584 0.9062 0.5960; 0.2434 0.8376 0.5884; 0.1645 0.4146 0.5643; 0.6628 0.5836 0.5585; 0.7432 0.1641 0.5350; 0.2583 0.0935 0.5273; 0.3304 0.6794 0.5030; 0.8305 0.8401 0.4970; 0.7583 0.4259 0.4727; 0.2433 0.3553 0.4650; 0.1626 0.9358 0.4415; 0.6646 0.1048 0.4357; 0.7432 0.6818 0.4116; 0.2584 0.6132 0.4040; 0.3285 0.1970 0.3800; 0.8226 0.3647 0.3710; 0.7667 0.9422 0.3511; 0.2533 0.8727 0.3414; 0.1816 0.4617 0.3176; 0.6980 0.6321 0.3058; 0.7444 0.1853 0.2889; 0.2678 0.1338 0.2830; 0.3979 0.7309 0.2517", "Zr": "0.9744 0.1091 0.7241; 0.4600 0.8708 0.6465; 0.9591 0.6100 0.5996; 0.4592 0.3882 0.5221; 0.9592 0.1312 0.4779; 0.4590 0.9094 0.4004; 0.9599 0.6486 0.3535; 0.4740 0.4102 0.2759", "Hf": "0.0322 0.5948 0.7033; 0.5417 0.3479 0.6651; 0.0407 0.1288 0.5847; 0.5406 0.8717 0.5393; 0.0406 0.6477 0.4607; 0.5407 0.3907 0.4153; 0.0415 0.1715 0.3349; 0.5321 0.9246 0.2967"}}, "notes_on_the_results": {"doubts": ["The bare film that its change counts from lies on another cut of the crystal, so that change includes rearranging the film from one cut to the other."]}, "run_times": ["a crystal's r²SCAN+rVV10 relaxation in VASP, with steps from PET-MAD (12 atoms): 255 s on 16 vCPUs (AMD EPYC).", "a search of the faces with the learned potential PET-MAD, 6 runs (48 to 52 atoms): 167 to 491 s each on 16 vCPUs (AMD EPYC, Intel Xeon).", "a film's r²SCAN+rVV10 relaxation in VASP, with steps from PET-MAD, 8 runs (48 to 52 atoms): 436 to 1,293 s each on 16 vCPUs (AMD EPYC, Intel Xeon).", "relaxations with the learned potential PET-MAD, 2 runs (48 to 52 atoms): 28 to 52 s each on 8 vCPUs (AMD EPYC).", "a film's single points in VASP, in r²SCAN+rVV10, r²SCAN, PBEsol and the LDA, with Bader's charges by critic2, 2 runs (48 to 52 atoms): 437 to 638 s each on 16 vCPUs (AMD EPYC, Intel Xeon).", "a film's one-shot HSE06 single point in VASP, after one in r²SCAN+rVV10, 2 runs (48 to 52 atoms): 672 to 857 s each on 16 vCPUs (AMD EPYC, Intel Xeon).", "a crystal's single points in VASP, in r²SCAN+rVV10, r²SCAN, PBEsol and the LDA, with Bader's charges by critic2 (12 atoms): 119 s on 8 vCPUs (Intel Xeon).", "a crystal's one-shot HSE06 single point in VASP, after one in r²SCAN+rVV10, 2 runs (12 atoms): 100 to 210 s each on 8 vCPUs (AMD EPYC, Intel Xeon).", "a crystal's single points in VASP, in r²SCAN+rVV10, r²SCAN, PBEsol and the LDA, with Bader's charges by critic2 (12 atoms): 322 s on 16 vCPUs (AMD EPYC).", "a film's HSE06 single point in VASP, after one in r²SCAN+rVV10 (48 atoms): 4,838 s on 32 vCPUs (Intel Xeon).", "a crystal's HSE06 single point in VASP, after one in r²SCAN+rVV10 (12 atoms): 904 s on 16 vCPUs (AMD EPYC).", "a molecule's r²SCAN+rVV10 relaxation in VASP, and its single points in the other functionals (2 atoms): 496 s on 16 vCPUs (AMD EPYC)."]}